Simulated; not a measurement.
{"formula": "Zr2Zn2Ga", "space_group": "P4/mbm", "property": "relaxed structure and formation energy", "method": {"name": "r²SCAN", "program": "dft", "known_error": "On alloys and other crystals with few anions or none in our tests, it missed measured formation enthalpies by 0.05 eV per atom and volumes by 1.5% on average. Its competing phases and elements may have used any of our builds. Put on one zero, their energies agreed within 0.13 meV per atom in nine of ten, but about one magnetic run in fifty ended in another state."}, "notes": ["A learned potential took the relaxation's first steps, and DFT finished it. No distortion of lower symmetry was looked for, except any that an order of spins or orbitals brings, so the crystal may be unstable against one.", "The hull is built from a list of measured and predicted phases of these elements, in the same method. Most of those were relaxed by a learned potential and then loosely by DFT, which in a few left the potential's cell as it was.", "In our tests the cohesive energies of 22 transition metals missed by 0.4 eV per atom on average, and a compound carries its elements' errors in proportion.", "The states at the Fermi level are averaged over about 0.1 eV.", "The formation energy is relative to ω-Zr (lower in r²SCAN than its usual form), hcp Zn and α-Ga.", "Our list of phases has no other structure of this formula, so none was compared."], "structure": {"cell": {"a": 6.539, "c": 4.18}, "sites": [["Zr", "4g", 0.1691, 0.6691, 0], ["Zn", "4h", 0.3688, 0.8688, 0.5], ["Ga", "2b", 0, 0, 0.5]], "relaxed_in": "r²SCAN", "before_relaxation": {"source": "a calculated one from the Alexandria database", "space_group": "P4/mbm", "cell": {"a": 6.602, "c": 4.189}, "sites": [["Zr", "4g", 0.1691, 0.6691, 0], ["Zn", "4h", 0.3687, 0.8687, 0.5], ["Ga", "2b", 0, 0, 0.5]]}}, "values": {"formation_energy_eV_per_atom": -0.413, "energy_above_hull_meV_per_atom": 101, "cohesive_energy_eV_per_atom": 3.85, "band_gap_eV": 0.0, "states_at_fermi_level_per_eV_per_atom": 0.5, "unenhanced_sommerfeld_coefficient_mJ_per_K2_per_mol_of_atoms": 1.17, "density_g_per_cm3": 7.11, "volume_Å3_per_atom": 17.87, "magnetic_order": "none", "dimensions_of_bonding": 3, "is_polar": false, "nearest_neighbours_Å": {"Zn–Zn": 2.43, "Zn–Ga": 2.56, "Zr–Zn": 2.79}, "neighbours": {"Zr": "6 Zn (2 at 2.79 and 4 at 2.88 Å), 5 Zr (1 at 3.13 and 4 at 3.44 Å) and 4 Ga at 3.21 Å", "Zn": "1 Zn at 2.43 Å, 2 Ga at 2.56 Å and 6 Zr (2 at 2.79 and 4 at 2.88 Å)", "Ga": "4 Zn at 2.56 Å and 8 Zr at 3.21 Å [cuboctahedron]"}, "lowest_mixture_of_other_formulas": [{"formula": "ZrZn2", "space_group": "Fd-3m", "share_of_atoms": 0.6, "formation_energy_eV_per_atom": -0.374, "structure_is_from": "the Materials Project"}, {"formula": "ZrGa", "space_group": "I4_1/amd", "share_of_atoms": 0.4, "formation_energy_eV_per_atom": -0.724, "structure_is_from": "the Materials Project"}], "energy_above_that_mixture_meV_per_atom": 101}, "notes_on_the_results": {"notes": ["No lower state came from starting with parallel or opposed spins."]}, "run_times": {"relaxation_and_ground_state": ["The learned potential PET-MAD, first guess at the structure, which DFT may not use (10 atoms): 11 s on 4 vCPUs (AMD EPYC).", "r²SCAN single point, 11 runs: from 10 s (10 atoms, 180 k-points, light settings) to 47 s (10 atoms, 180 k-points, spin-polarised, light settings) on 4 vCPUs (Intel Xeon), summing to 3.8 min.", "r²SCAN single point (20 atoms, 96 k-points, spin-polarised, light settings): 15 s on 16 vCPUs (Intel Xeon).", "r²SCAN relaxation (10 atoms, 192 k-points, 5 steps): 24 s on 4 vCPUs (Intel Xeon).", "r²SCAN relaxation (10 atoms, 504 k-points, 4 steps): 8 s on 16 vCPUs (Intel Xeon).", "r²SCAN single point with band energies (10 atoms, 250 k-points, bands at 138 k-points): 17 s on 16 vCPUs (Intel Xeon).", "Together these used 28 vCPU-minutes."]}}